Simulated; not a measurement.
{"formula": "C7H5O2I", "space_group": "P2_1", "property": "band gap", "method": {"name": "HSE06, without phonons or spin–orbit coupling, but for the values that name the coupling", "program": "dft", "known_error": ""}, "notes": ["HSE06's band edges were sought on its k-mesh, at points where the ground state's bands lie at or near their edges, and where its own levels pointed to a narrower gap. So a place that symmetry doesn't fix is usually taken from those bands, and is only rough.", "The change that spin–orbit coupling makes to the gap is from HSE06 made self-consistent with it.", "Coordinates of k are in the reciprocal axes of the conventional cell."], "structure": {"cell": {"a": 4.033, "b": 5.848, "c": 14.682, "beta": 91.42}, "sites": [["C", "2a", 0.0291, 0.0054, 0.1693], ["C", "2a", 0.0427, 1, 0.2636], ["C", "2a", 0.076, 0.3404, 0.6745], ["C", "2a", 0.1289, 0.3423, 0.8939], ["C", "2a", 0.2466, 0.1416, 0.6933], ["C", "2a", 0.3002, 0.1433, 0.8641], ["C", "2a", 0.3481, 0.0553, 0.7787], ["H", "2a", 0.0255, 0.3819, 0.6034], ["H", "2a", 0.1339, 0.1969, 0.0645], ["H", "2a", 0.1717, 0.1448, 0.2944], ["H", "2a", 0.4062, 0.0439, 0.9202], ["H", "2a", 0.4873, 0.897, 0.7788], ["O", "2a", 0.106, 0.3875, 0.977], ["O", "2a", 0.1789, 0.1807, 0.1316], ["I", "2a", 0.3869, 0.9417, 0.5804]], "relaxed_in": "r²SCAN+rVV10", "starting_structure": "a measured one from the Crystallography Open Database"}, "values": {"band_gap_eV": 3.0, "gap_type": "indirect", "valence_top_at": "Γ", "conduction_bottom_at": "zone-boundary point k = (0, 0.5, 0.5)", "least_direct_gap_eV": 3.05, "least_direct_gap_at": "near k = (0, 0.4, 0)", "band_gap_with_spin_orbit_eV": 2.98, "least_direct_gap_with_spin_orbit_eV": 3.03}, "ground_state": {"method": "r²SCAN+rVV10", "program": "dft", "energy_above_hull_meV_per_atom": 301, "band_gap_eV": 2.37, "band_gap_with_spin_orbit_eV": 2.35, "magnetic_order": "none"}, "run_times": {"this_property": ["HSE06 single point with band energies, 2 runs (30 atoms): 18 s (12 k-points, bands at 3 k-points) and 32 s (24 k-points, bands at 5 k-points) on 16 vCPUs (AMD EPYC).", "HSE06+SOC single point with band energies (30 atoms, 12 k-points, bands at 3 k-points): 1.9 min on 16 vCPUs (AMD EPYC).", "Together these used 44 vCPU-minutes."]}}